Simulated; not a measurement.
{"formula": "SrRhIrGe2", "space_group": "P4/nmm", "property": "optical response and colour of a metal", "method": {"name": "r²SCAN", "program": "dft", "known_error": "In our tests on 21 metals, its reflectance near 633 nm missed the measured one by 4 percentage points in the median, but by 19 to 28 in copper, TiN and AuAl₂, and in an earlier test by 38 in VN."}, "notes": ["The spectrum is that of independent particles, without local fields or spin–orbit coupling. The free electrons' damping isn't calculated, but taken as 0.1 eV. The transitions between bands are smeared by 0.1 eV, and their lifetimes, which would smooth peaks and dips, are left out.", "A reflectance is a flat surface's at normal incidence, and the colour is that of its mirror reflection in daylight. They and ε are means over polarisations. The film is free-standing and has that mean ε, and the sunlight is AM1.5G. The sphere is far smaller than the wavelength, and a value for a range is a mean over photon energy.", "The lowest plasmon is taken as the first energy at which ε₁ rises through zero with an ε₂ under 2, or under 5 if that zero is sharp. The strongest peak of energy loss can lie far higher. Over 8 eV ε₁ often grazes zero, so the plasmon can be many eV wide, and another zero could have counted. Its energy hasn't been tested against measurement."], "structure": {"origin_choice": 2, "cell": {"a": 4.319, "c": 10.069}, "sites": [["Sr", "2c", 0.25, 0.25, 0.2506], ["Rh", "2a", 0.75, 0.25, 0], ["Ir", "2c", 0.25, 0.25, 0.6263], ["Ge", "2b", 0.75, 0.25, 0.5], ["Ge", "2c", 0.25, 0.25, 0.8759]], "relaxed_in": "r²SCAN", "starting_structure": "a calculated one from the Open Quantum Materials Database"}, "values": {"unscreened_plasma_energy_of_free_electrons_eV": 3.71, "least_unscreened_plasma_energy_over_polarisations_eV": 1.95, "polarisation_of_plasmon_and_onset": "across c", "lowest_plasmon_eV": 14.5, "interband_onset_eV": null, "reflectance_percent": {"450 nm": 52, "550 nm": 52, "633 nm": 61, "650 nm": 62}, "permittivity_at_633_nm": {"ε1": -6.9, "ε2": 14}, "interband_ε2": {"0.5 eV": 69, "0.75 eV": 55, "1 eV": 35, "1.25 eV": 34, "1.5 eV": 30, "2 eV": 14, "3 eV": 8.0, "5 eV": 5.1}, "plasmonic_quality_−ε1/ε2_at_633_nm": 0.48, "colour_CIELAB": {"L*": 79, "a*": 4, "b*": 3, "C*": 5}, "sunlight_absorbed_by_an_opaque_piece_percent": 39, "daylight_through_a_10_nm_film_percent": 32, "width_of_hyperbolic_range_eV": 0.0, "absorption_of_a_small_sphere_in_water_um2_per_um3": {"400 to 700 nm": 23, "700 to 1350 nm": 5.0}, "mean_interband_ε2_from_800_to_2500_nm": 44}, "ground_state": {"method": "r²SCAN", "program": "dft", "energy_above_hull_meV_per_atom": 68, "magnetic_order": "none"}, "notes_on_the_results": {"notes": ["The free electrons' plasma energy is 3.71 eV (4.3 across c and 2.0 along c). The plasmon is given for light polarised across c, where the crystal conducts best. That polarisation's ε₁ first rises through zero at 4.30 eV, but with an ε₂ of 4.7 that is too damped to count as a plasmon. With such a loss a zero counts only if its width is under a fifth of its energy, and this one's width is 2.22 eV. The lowest zero that is sharp, or has little loss, is the plasmon at 14.50 eV.", "Up to 8 eV, the mean ε₂ of the transitions between bands has a local peak of 74 at 0.6 eV. For light polarised across c, the ε₂ of the transitions between bands is already over 1 at 0.3 eV, the lowest energy that is looked at, so no onset is given. A clear window, in which it stays under 1 just above the plasmon, is looked for only where the plasmon lies under 5 eV.", "At 633 nm, by axis, ε is −3.8 + 16i across c and −13 + 11i along c. Depending on the polarisation, it reflects 55% across c and 73% along c, a contrast of 18 points.", "Between 0.5 and 5 eV, a small sphere of it in water absorbs with its most prominent peak at 4.11 eV, where its cross-section for each volume is 60 μm² per μm³ and ε is −0.88 + 5.2i for the polarisation that absorbs most. The sphere's plasmon needs ε₁ near −3.5 and a small ε₂.", "From 0.3 eV, the lowest energy that is looked at, to 0.89 eV, ε₁ is negative for one polarisation and positive for another, and that is the widest of several such stretches. But to count as hyperbolic it has to be larger in size than ε₂ in both, and no such range is 0.05 eV wide. Within that stretch it comes nearest at 0.37 eV, where ε is −78 + 87i across c and 61 + 70i along c.", "The remaining notes are on the crystal's structure and ground state.", "The crystal lies 68 meV per atom above another structure of this formula, one from OQMD in space group I-4m2."]}, "run_times": {"this_property": ["r²SCAN single point with independent-particle optics (10 atoms, 294 k-points, 147-point k-mesh for the optics, 161 bands, k·p interpolation between the k-points): 2.4 min on 4 vCPUs (Intel Xeon)."]}}